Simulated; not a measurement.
{"formula": "Cs2K12Se7", "space_group": "P-6", "property": "relaxed structure and formation energy", "method": {"name": "r²SCAN+rVV10", "program": "dft"}, "notes": ["A learned potential took the relaxation's first steps, and DFT finished it. No distortion of lower symmetry was looked for, except any that an order of spins or orbitals brings, so the crystal may be unstable against one.", "The hull is built from a list of measured and predicted phases of these elements, in the same method. Most of those were relaxed by a learned potential and then loosely by DFT, which in a few left the potential's cell as it was.", "A label such as Cs1 counts that element's sites, in the structure's order.", "The formation energy is relative to bcc Cs, bcc K and trigonal Se.", "Our list of phases has no other structure of this formula, so none was compared.", "The gap in r²SCAN+rVV10 is typically 20 to 30% too narrow, by our tests."], "structure": {"cell": {"a": 13.037, "c": 5.028}, "sites": [["Cs", "1a", 0, 0, 0], ["Cs", "1d", "1/3", "2/3", 0.5], ["K", "3j", 0.0973, 0.3948, 0], ["K", "3j", 0.3889, 0.2148, 0], ["K", "3k", 0.0566, 0.7734, 0.5], ["K", "3k", 0.5479, 0.1143, 0.5], ["Se", "1e", "2/3", "1/3", 0], ["Se", "3j", 0.0819, 0.6303, 0], ["Se", "3k", 0.2579, 0.047, 0.5]], "relaxed_in": "r²SCAN+rVV10", "before_relaxation": {"source": "a calculated one from the Alexandria database", "space_group": "P-6", "cell": {"a": 13.28, "c": 5.095}, "sites": [["Cs", "1a", 0, 0, 0], ["Cs", "1d", "1/3", "2/3", 0.5], ["K", "3j", 0.0979, 0.3943, 0], ["K", "3j", 0.3886, 0.2145, 0], ["K", "3k", 0.0559, 0.775, 0.5], ["K", "3k", 0.544, 0.1124, 0.5], ["Se", "1e", "2/3", "1/3", 0], ["Se", "3j", 0.0812, 0.6298, 0], ["Se", "3k", 0.259, 0.0467, 0.5]]}}, "values": {"formation_energy_eV_per_atom": -1.29, "energy_above_hull_meV_per_atom": 15, "cohesive_energy_eV_per_atom": 2.79, "band_gap_eV": 2.41, "gap_is_direct": true, "least_direct_gap_eV": 2.41, "density_g_per_cm3": 2.89, "volume_Å3_per_atom": 35.24, "magnetic_order": "none", "dimensions_of_bonding": 3, "is_polar": false, "nearest_neighbours_Å": {"K–Se": 3.15, "Cs–Se": 3.97}, "neighbours": {"Cs1": "6 Se at 3.99 Å [CsSe₆ trigonal prism]", "Cs2": "6 Se at 3.97 Å [CsSe₆ trigonal prism]", "K1 and K3": "4 Se at 3.18 to 3.33 Å [KSe₄ tetrahedron, angles 98 to 114°]", "K2": "4 Se (1 at 3.15, 2 at 3.21 and 1 at 3.22 Å) [KSe₄ tetrahedron, angles 99 to 115°]", "K4": "5 Se (1 at 3.43, 2 at 3.53 and 2 at 3.59 Å) [KSe₅ square pyramid]", "Se1": "9 K (3 at 3.15 and 6 at 3.53 Å)", "Se2": "7 K at 3.18 to 3.59 Å and 2 Cs at 3.97 Å", "Se3": "7 K at 3.20 to 3.43 Å and 2 Cs at 3.99 Å"}, "shortest_distances_of_other_pairs_Å": {"K–K": 3.62}, "lowest_mixture_of_other_formulas": [{"formula": "K2Se", "space_group": "Fm-3m", "share_of_atoms": 0.714, "formation_energy_eV_per_atom": -1.292, "structure_is_from": "the Materials Project"}, {"formula": "CsKSe", "space_group": "Pnma", "share_of_atoms": 0.286, "formation_energy_eV_per_atom": -1.339, "structure_is_from": "OQMD"}], "energy_above_that_mixture_meV_per_atom": 15}, "notes_on_the_results": {"notes": ["The relaxed crystal is itself among the listed phases, one from Alexandria.", "No moments survive from a start with parallel spins.", "The band gap is direct, at Γ."], "on_the_method": {"known_error": "On compounds with a large volume per atom in our tests, it missed measured formation enthalpies by 0.06 eV per atom and volumes by 1.7% on average. Its competing phases and elements may have used any of our builds. Put on one zero, their energies agreed within 0.13 meV per atom in nine of ten, but about one magnetic run in fifty ended in another state."}}, "run_times": {"relaxation_and_ground_state": ["The learned potential PET-MAD, first guess at the structure, which DFT may not use (21 atoms): 10 s on 4 vCPUs (AMD EPYC).", "r²SCAN+rVV10 single point (21 atoms, 20 k-points, spin-polarised): 22 s on 16 vCPUs (Intel Xeon).", "r²SCAN+rVV10 relaxation, 2 runs (21 atoms): 11 s (72 k-points, 2 steps) and 18 s (20 k-points, 5 steps) on 16 vCPUs.", "r²SCAN+rVV10 single point with band energies (21 atoms, 20 k-points, bands at 32 k-points): 32 s on 16 vCPUs (Intel Xeon).", "r²SCAN+rVV10 single point with band energies (21 atoms, 20 k-points, bands at 3 k-points): 29 s on 4 vCPUs (Intel Xeon).", "Together these used 25 vCPU-minutes."]}}